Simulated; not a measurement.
{"formula": "V3Pd4", "space_group": "P6/mmm", "property": "magnetic ground state among collinear orders", "method": {"name": "r²SCAN", "program": "dft", "known_error": "On metals of V to Ni other than oxides and halides in our tests, it told rightly whether a magnet has a net moment or is an antiferromagnet in 82 of 96, made strong magnets' net moments 14% too large on average, and gave moments to 13 of 22 that have no magnetic order. Its competing phases and elements may have used any of our builds. Put on one zero, their energies agreed within 0.13 meV per atom in nine of ten, but about one magnetic run in fifty ended in another state."}, "structure": {"cell": {"a": 4.802, "c": 4.933}, "sites": [["V", "3f", 0.5, 0, 0], ["Pd", "2d", "1/3", "2/3", 0.5], ["Pd", "2e", 0, 0, 0.2552]], "relaxed_in": "r²SCAN", "starting_structure": "a calculated one from the Alexandria database"}, "values": {"magnetic_order": "none", "kind_of_order_is_decided_in_this_method": true, "net_moment_μB_per_formula_unit": 0.0}, "ground_state": {"method": "r²SCAN", "program": "dft", "energy_above_hull_meV_per_atom": 123}, "notes_on_the_results": {"notes": ["No lower state came from starting with parallel or opposed spins."]}}